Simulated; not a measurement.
{"formula": "Rb2Cr3MoF12", "space_group": "C2/m", "property": "band gap", "method": {"name": "HSE06, without phonons or spin–orbit coupling", "program": "dft", "known_error": "In our tests HSE06 and r²SCAN disagreed on which magnets are half-metals, as on Co₂MnSi and Co₂FeSi, and we have no test of one spin's gap against measurement."}, "notes": ["HSE06 exaggerates a metal's splitting of the spins, and can make a half-metal of one that really has no such gap, or no moments.", "The calculation keeps the crystal's symmetry, so it could miss a gap that needs orbitals or charges to order, or atoms to pair.", "Spin–orbit coupling, which is left out, can open a gap in a partly filled 4d or 5d shell.", "An atomic sphere holds only a third to three quarters of a 4d or 5d ion's spin.", "The remaining notes are on the crystal's structure and ground state.", "r²SCAN+U can choose the wrong magnetic order, or give one to a crystal that really has none.", "With a U, an order of the d orbitals can distort a crystal far more than it really does."], "caution": "The crystal's structure or ground state is in some doubt; see the notes after the results.", "values": {"band_gap_eV": 0.0, "gap_of_one_spin_eV": 4.22, "sizes_of_the_largest_moments_within_atomic_spheres_μB": {"Cr": 3.12, "Mo": 1.69}}, "structure": {"cell": {"a": 12.24, "b": 7.538, "c": 7.624, "beta": 124.22}, "sites": [["Rb", "4i", 0.394, 0, 0.6648], ["Cr", "2a", 0, 0, 0], ["Cr", "4e", 0.25, 0.25, 0], ["Mo", "2c", 0, 0, 0.5], ["F", "4i", 0.1181, 0, 0.39], ["F", "4i", 0.3118, 0, 0.0221], ["F", "8j", 0.1033, 0.2142, 0.6967], ["F", "8j", 0.1319, 0.1914, 0.0852]], "relaxed_in": "r²SCAN+U (U = 1 eV on Cr and 2.7 eV on Mo)", "starting_structure": "a calculated one from the Alexandria database"}, "ground_state": {"method": "r²SCAN+U", "program": "dft", "energy_above_hull_meV_per_atom": 64, "band_gap_eV": 0.0, "magnetic_order": "ferrimagnetic"}, "notes_on_the_results": {"notes": ["The bands touch, cross or nearly do, so any gap is under 0.05 eV.", "The band edges aren't followed once the gap has closed, so how far the bands overlap or have crossed is unknown.", "It is a half-metal in HSE06: the minority spin has a gap of 4.22 eV, with the Fermi level about 2.3 eV above the gap's lower edge.", "In r²SCAN+U it is a half-metal too.", "The remaining notes are on the crystal's structure and ground state.", "The crystal's relaxation moved far from the starting structure.", "The crystal's relaxation began in space group R-3m with 18 atoms in the primitive cell, and didn't keep that symmetry.", "The lowest calculated mixture of competing phases rests on the fitted energy of Mo, with which that metal's compounds are usually off by 0.1 eV for each of its atoms, and seldom by over 0.3. Alloys and other metal-rich compounds of Mo are left out in r²SCAN+U, and one of them might lower the mixture.", "The crystal comes out as a metal with its U, which suits insulators: a U favours moments, and an order of charges or orbitals that would open a gap can be missed."]}, "run_times": {"this_property": ["HSE06 single point with band energies, 3 runs (18 atoms, 60 k-points, spin-polarised): from 1.7 min (bands at 6 k-points) to 2.5 min (bands at 17 k-points) on 16 vCPUs (Intel Xeon), summing to 6.5 min.", "HSE06 single point with band energies (18 atoms, 60 k-points, bands at 6 k-points, spin-polarised): 81 s on 32 vCPUs (Intel Xeon).", "PBEsol+U single point, 2 runs (18 atoms, 2×2×2 k-mesh, spin-polarised): 9 to 11 s each on 4 vCPUs (Intel Xeon).", "PBEsol+U search for the lowest filling of the orbitals (18 atoms, 2×2×2 k-mesh, spin-polarised, light settings): 68 s on 4 vCPUs (Intel Xeon).", "Together these used 2.6 vCPU-hours."]}}